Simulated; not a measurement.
{"formula": "Ta5Mn4Ru", "space_group": "P4/mmm", "property": "plasma frequency and Fermi velocity", "method": {"name": "r²SCAN", "program": "The DFT code and BoltzTraP2 26.3.1", "known_error": "In our tests on 28 metals, its plasma frequencies missed the measured ones by 13% in the median and were mostly too high, most of all in the magnets Fe and FeSn, at 1.7 and 2.6 times the measured."}, "notes": ["BoltzTraP2 interpolated the bands from 891 irreducible k-points. The sums over the Fermi surface are at 300 K, without spin–orbit coupling. The plasma frequency is Drude's, unscreened. All electrons are taken to have one mean free path λ, which isn't calculated. Correlations that make electrons heavier are left out."], "values": {"plasma_frequency_eV": 4.07, "rms_fermi_velocity_1e5_m_per_s": 5.83, "resistivity_times_mean_free_path_1e-16_ohm_m2": 17.9, "lowest_plasma_frequency_eV": 3.41, "highest_plasma_frequency_eV": 4.37, "resistivity_times_mean_free_path_along_best_axis_1e-16_ohm_m2": 15.4, "resistivity_times_mean_free_path_along_worst_axis_1e-16_ohm_m2": 27.0}, "structure": {"cell": {"a": 3.064, "c": 15.372}, "sites": [["Ta", "1a", 0, 0, 0], ["Ta", "2g", 0, 0, 0.1966], ["Ta", "2g", 0, 0, 0.3929], ["Mn", "2h", 0.5, 0.5, 0.099], ["Mn", "2h", 0.5, 0.5, 0.2977], ["Ru", "1d", 0.5, 0.5, 0.5]], "relaxed_in": "r²SCAN", "starting_structure": "a calculated one from the Open Quantum Materials Database"}, "ground_state": {"method": "r²SCAN", "program": "dft", "energy_above_hull_meV_per_atom": 2, "magnetic_order": "none"}, "notes_on_the_results": {"notes": ["The plasma frequency is 4.37 eV in the ab plane and 3.41 along c, with a root mean square of 4.07. On their own k-mesh, these sums have 0.27 states per eV and atom at the Fermi level.", "The resistivity times λ is 15.4 × 10⁻¹⁶ Ω m² in the ab plane and 27.0 along c, with a harmonic mean of 17.9."]}, "run_times": {"this_property": ["r²SCAN single point with band energies (10 atoms, 324 k-points, bands at 63 k-points): 18 s on 4 vCPUs (AMD EPYC).", "r²SCAN single point with band energies, 6 runs (10 atoms, 324 k-points): from 9 s (bands at 144 k-points) to 19 s (bands at 891 k-points) on 16 vCPUs (AMD EPYC), summing to 89 s.", "BoltzTraP2, band interpolation and Boltzmann transport, 4 runs (10 atoms, 8 bands): from 5 s (63 irreducible k-points) to 10 s (891 irreducible k-points) on 4 vCPUs (AMD EPYC), summing to 26 s.", "Together these used 27 vCPU-minutes."]}}